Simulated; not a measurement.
{"material": "amorphous Si₆₇Al₂₁Ge₁₂ oxide", "family": "silicate glasses and oxynitrides", "design": {"base": "Si", "second": "Al", "second_percent": 21, "third": "Ge", "third_percent": 12, "fourth": null, "fourth_percent": 0, "nitrogen": 0}, "nominal_atomic_percent": {"Al": 7.25, "Ge": 4.15, "O": 65.46, "Si": 23.14}, "method": "One cell of this glass, which learned potentials quenched from the melt and DFT then relaxed. One cell's values scatter about the glass's. Springs kept the hot anions from pairing. So fast a quench leaves more disorder than a real glass has, and the composition may really crystallise or unmix. VASP then calculated the cells in r²SCAN+rVV10 at one k-point, without spin. A cell counts as relaxed if no force is over 0.15 eV/Å. A learned potential proposes how the ions follow a strain or a field, and directions in which it slides are pinned. That can leave one cell's modulus a fifth too high. The moduli are Voigt's averages, an upper bound. Neighbours are counted within 1.32 times the cation's usual distance to its three nearest anions, and their means are over the cations. The mean bond length averages each kind of bond's median. The formation energy is from the elements' crystals and molecules, whose runs had their own cutoff and k-meshes, with no correction. The electrons' responses are plain r²SCAN's. The spectrum is of independent electrons on a finer mesh, with the empty bands raised by HSE06's shift. Tauc's line is fitted where α is 30,000 to 100,000 per cm, and no gap is given where it ends well below the cells' lowest transitions. The index is at 633 nm, from ε∞ in a finite field, with that spectrum's dispersion.", "check_against_measurements": {"summary": "Against measurements on dense films and bulk glasses of oxides and oxynitrides, this method's mean error, and its root-mean-square error in a change, were: density 1% low and 5% (45 cases); Young's modulus 18% low and 21% (29 cases); index 1% high and 3% (34 cases); dielectric constant κ 3% low and 37% (76 cases); Tauc gap 13% low and 23% (31 cases, and 1 with no value). Over amorphous materials of all sorts, they were 1% high and 2% for 50 bond lengths, and 1% high and 13% for 53 coordination numbers. No formation energy or thermal conductivity was compared.", "properties": {"density": {"bar": "met", "least_change_taken_as_resolved": "12%"}, "Young's modulus": {"bar": "missed, with an error in a change of 21% (23% among films), against a bar of 11% and 64% for predicting no change", "least_change_taken_as_resolved": "26%"}, "refractive index": {"bar": "missed, with an error in a change of 4.1% among films, against a bar of 3.5% and 19% for predicting no change", "least_change_taken_as_resolved": "7%"}, "dielectric constant κ": {"bar": "missed, with an error in a change of 37% (45% among films), against a bar of 15% and 90% for predicting no change", "least_change_taken_as_resolved": "57%"}, "Tauc gap": {"bar": "missed, with an error in a change of 23%, against a bar of 9% and 39% for predicting no change", "least_change_taken_as_resolved": "26%"}, "mean bond length": {"bar": "missed, with an error in a change of 2.7% among films, against a bar of 2% and 22% for predicting no change", "least_change_taken_as_resolved": "4%"}, "mean coordination number": {"bar": "missed, with an error in a change of 13% (15% among films), against a bar of 10% and 69% for predicting no change", "least_change_taken_as_resolved": "17%"}}}, "atoms_in_the_cell": {"Al": 8, "Ge": 4, "O": 68, "Si": 24}, "density_g_per_cm3": 2.704, "youngs_modulus_gpa": 75.632, "mean_coordination": 4.0, "mean_bond_length_angstrom": 1.658, "formation_energy_ev_per_atom": -2.855, "bulk_modulus_gpa": 51.87, "shear_modulus_gpa": 30.085, "failures": [], "structure_from_the_learned_potential": {"cubic_cell_side_angstrom": 11.177, "positions_angstrom": {"Al": [[4.712, 3.216, 0.029], [5.054, 0.059, 10.346], [1.409, 3.399, 5.185], [8.322, 0.196, 9.911], [0.82, 7.858, 5.521], [9.286, 0.147, 4.735], [5.245, 5.904, 9.483], [0.389, 0.076, 9.906]], "Ge": [[3.279, 8.489, 10.145], [11.061, 5.872, 9.472], [3.396, 1.457, 1.694], [4.182, 1.848, 7.702]], "O": [[4.175, 0.685, 2.967], [10.513, 0.409, 1.601], [0.967, 9.294, 6.493], [10.962, 2.953, 1.87], [2.151, 8.979, 8.884], [9.269, 9.093, 7.605], [5.34, 2.976, 7.098], [0.038, 4.318, 4.232], [1.937, 4.775, 6.072], [3.533, 0.967, 6.342], [9.842, 4.201, 6.268], [1.61, 7.887, 4.003], [0.783, 0.395, 8.249], [11.116, 8.972, 1.543], [0.338, 1.639, 10.723], [8.016, 10.467, 5.606], [2.462, 9.561, 2.118], [6.803, 10.927, 10.951], [7.484, 3.95, 3.352], [10.017, 0.316, 6.459], [6.409, 6.244, 10.706], [2.86, 2.811, 8.459], [9.894, 10.255, 9.866], [6.337, 10.541, 2.462], [10.352, 2.408, 8.039], [6.278, 6.332, 3.834], [7.896, 3.331, 7.786], [6.413, 1.638, 3.846], [4.005, 5.485, 2.919], [8.655, 9.913, 1.38], [6.565, 8.513, 0.777], [8.77, 5.84, 4.522], [4.952, 0.808, 8.82], [1.37, 10.37, 11.018], [4.227, 7.282, 9.418], [8.988, 1.732, 4.097], [4.02, 4.467, 10.142], [2.612, 3.272, 3.914], [8.711, 4.2, 0.357], [10.775, 7.598, 9.155], [2.823, 10.175, 4.565], [3.771, 3.287, 1.605], [10.024, 10.159, 3.694], [10.118, 5.377, 2.308], [8.226, 8.183, 9.896], [1.605, 4.835, 2.112], [10.834, 5.734, 11.163], [6.21, 5.261, 8.232], [4.206, 6.148, 5.428], [3.643, 5.304, 7.853], [4.194, 8.062, 3.567], [7.883, 2.037, 1.702], [2.261, 7.289, 6.725], [1.438, 5.076, 9.21], [4.218, 9.815, 10.722], [9.793, 4.96, 8.728], [10.881, 6.608, 5.701], [1.732, 1.307, 1.842], [2.131, 7.899, 0.181], [3.71, 9.565, 6.883], [8.592, 1.795, 10.425], [6.374, 3.173, 11.048], [4.26, 1.416, 0.137], [0.814, 2.008, 5.988], [7.903, 0.039, 8.25], [5.3, 10.71, 4.975], [6.788, 4.613, 5.768], [8.547, 6.813, 0.898]], "Si": [[10.138, 5.325, 5.182], [2.99, 4.276, 2.732], [7.895, 2.811, 0.267], [8.681, 10.514, 7.051], [9.456, 3.707, 7.754], [0.285, 1.598, 1.128], [2.768, 8.903, 3.555], [7.758, 2.353, 3.279], [2.289, 8.898, 7.313], [0.011, 1.301, 7.184], [3.026, 5.853, 6.466], [5.626, 0.277, 3.586], [6.534, 4.06, 7.263], [7.303, 5.189, 4.376], [2.858, 4.367, 8.919], [1.431, 9.187, 0.914], [9.572, 8.711, 9.153], [0.13, 4.353, 2.56], [10.099, 10.116, 2.103], [3.85, 10.679, 5.704], [4.68, 6.563, 3.933], [9.473, 5.52, 0.835], [7.396, 7.403, 11.106], [7.075, 9.979, 1.158]]}}, "structure_relaxed_by_dft": {"cubic_cell_side_angstrom": 11.168, "positions_angstrom": {"Al": [[4.7, 3.202, 0.026], [5.052, 0.052, 10.342], [1.416, 3.395, 5.179], [8.3, 0.207, 9.894], [0.821, 7.859, 5.511], [9.315, 0.165, 4.737], [5.229, 5.882, 9.465], [0.375, 0.084, 9.904]], "Ge": [[3.273, 8.472, 10.143], [11.051, 5.879, 9.464], [3.387, 1.452, 1.707], [4.179, 1.839, 7.692]], "O": [[4.181, 0.759, 3.017], [10.49, 0.399, 1.587], [0.969, 9.296, 6.48], [10.943, 2.946, 1.888], [2.141, 8.965, 8.882], [9.252, 9.097, 7.595], [5.333, 2.965, 7.076], [0.049, 4.324, 4.233], [1.941, 4.763, 6.075], [3.52, 0.959, 6.331], [9.856, 4.187, 6.268], [1.623, 7.87, 3.997], [0.79, 0.386, 8.249], [11.094, 8.95, 1.541], [0.341, 1.649, 10.719], [8.018, 10.486, 5.58], [2.459, 9.557, 2.105], [6.801, 10.908, 10.938], [7.5, 3.945, 3.34], [10.011, 0.324, 6.464], [6.391, 6.23, 10.689], [2.852, 2.804, 8.44], [9.864, 10.262, 9.862], [6.286, 10.544, 2.441], [10.357, 2.405, 8.049], [6.281, 6.323, 3.817], [7.895, 3.313, 7.765], [6.465, 1.616, 3.874], [4.001, 5.488, 2.907], [8.631, 9.894, 1.417], [6.546, 8.498, 0.782], [8.772, 5.83, 4.531], [4.953, 0.808, 8.819], [1.346, 10.353, 11.007], [4.215, 7.265, 9.41], [9.035, 1.746, 4.082], [4.016, 4.449, 10.127], [2.613, 3.275, 3.905], [8.701, 4.199, 0.372], [10.75, 7.606, 9.16], [2.822, 10.172, 4.547], [3.748, 3.287, 1.585], [10.058, 10.157, 3.71], [10.106, 5.385, 2.311], [8.191, 8.189, 9.877], [1.595, 4.838, 2.101], [10.83, 5.72, 11.155], [6.206, 5.242, 8.223], [4.2, 6.157, 5.413], [3.651, 5.302, 7.847], [4.206, 8.068, 3.546], [7.877, 2.022, 1.697], [2.251, 7.279, 6.723], [1.437, 5.077, 9.196], [4.219, 9.797, 10.72], [9.78, 4.965, 8.72], [10.882, 6.606, 5.713], [1.723, 1.295, 1.852], [2.114, 7.876, 0.182], [3.71, 9.545, 6.873], [8.582, 1.804, 10.405], [6.362, 3.169, 11.042], [4.266, 1.4, 0.152], [0.816, 2.004, 5.978], [7.882, 0.049, 8.236], [5.301, 10.687, 4.979], [6.777, 4.603, 5.751], [8.541, 6.818, 0.879]], "Si": [[10.142, 5.321, 5.189], [2.985, 4.28, 2.718], [7.886, 2.81, 0.267], [8.664, 10.517, 7.036], [9.455, 3.699, 7.755], [0.275, 1.593, 1.137], [2.773, 8.896, 3.541], [7.786, 2.349, 3.275], [2.284, 8.887, 7.311], [0.024, 1.3, 7.184], [3.029, 5.85, 6.46], [5.628, 0.286, 3.601], [6.532, 4.047, 7.245], [7.305, 5.183, 4.366], [2.853, 4.362, 8.905], [1.417, 9.169, 0.911], [9.547, 8.718, 9.148], [0.121, 4.353, 2.56], [10.088, 10.099, 2.114], [3.846, 10.661, 5.697], [4.684, 6.566, 3.919], [9.465, 5.522, 0.836], [7.373, 7.394, 11.088], [7.057, 9.966, 1.163]]}}, "run_times": ["melt and quench on the learned potential PET-MAD-S 1.6 (with VASP's single points, to correct its pressure), 6 runs (96 to 104 atoms): 6,699 to 13,053 s each on 4 vCPUs (AMD EPYC).", "r²SCAN+rVV10 relaxation in VASP, 5 runs (96 to 104 atoms): 429 to 1,293 s each on 16 vCPUs (AMD EPYC, Intel Xeon).", "r²SCAN response to a field in VASP, 4 runs (96 to 101 atoms): 1,218 to 3,727 s each on 16 vCPUs (AMD EPYC).", "r²SCAN+rVV10 force constants in VASP, 4 runs (96 to 101 atoms): 1,364 to 2,256 s each on 16 vCPUs (AMD EPYC, Intel Xeon).", "r²SCAN+rVV10 elastic constants in VASP, 5 runs (96 to 104 atoms): 1,347 to 4,016 s each on 16 vCPUs (AMD EPYC).", "HSE06 levels in VASP, 4 runs (96 to 101 atoms): 163 to 214 s each on 16 vCPUs (AMD EPYC, Intel Xeon).", "r²SCAN optical spectrum in VASP, 4 runs (96 to 101 atoms): 475 to 686 s each on 16 vCPUs (AMD EPYC).", "r²SCAN response to a field in VASP (again, by damped steps, as the Born charges had missed their sum rule), 2 runs (96 to 101 atoms): 1,460 to 2,218 s each on 16 vCPUs (AMD EPYC, Intel Xeon).", "r²SCAN+rVV10 relaxation in VASP, with no result as it passed its time limit: 39,604 s on 16 vCPUs (AMD EPYC)."]}